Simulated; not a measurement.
{"formula": "La2Hf2O5Se2", "space_group": "I4/mmm", "property": "lattice thermal conductivity", "of": {"temperature_K": 300}, "method": {"name": "the phonons' Boltzmann equation with three-phonon, four-phonon and isotope scattering, and wave-like tunnelling between branches, on forces from r²SCAN", "program": "The DFT code, phono3py 4.13 and FourPhonon 1.3, with our own scripts for the force constants", "known_error": "In our test of r²SCAN near 300 K on 44 crystals that are bonded in three dimensions, it lay typically 13% above single crystals' measured values and 50% above polycrystals', and one in ten was off by a factor of 2."}, "notes": ["The crystal is taken as perfectly ordered, and any mixing of its elements on one kind of site, as in a solid solution, would usually lower the conductivity, and greatly if their masses differ widely.", "The conductivity is a mean over directions, for the perfect lattice as it is at 0 K, whether or not that survives to this temperature.", "The force constants were fitted to the forces in 80 randomly displaced supercells, with Born charges found by perturbation theory with r²SCAN.", "The strongest bonds set the cubic forces' share, which says little of a loosely held atom.", "The carriers' medians are weighted by the heat that each mode carries, and that of the free path needn't be the product of the other two. These medians follow whichever modes still carry the heat, so more scattering can raise them.", "The carriers' speed along a direction is only its part that way, and the figures that name no direction are of the mean.", "Branches are counted from the lowest at each wavevector.", "The phonons' mesh has 726 wavevectors, and a listed mode's share of the heat is that of all its equivalent wavevectors together. The modes nearest Γ also stand for the longer waves that the mesh misses, so their shares, and those of the lowest frequencies, depend on the mesh.", "Tunnelling between branches is in the conductivity, and is left out of the shares of the heat and of the medians.", "Wavevectors q are in the reciprocal axes of the conventional cell.", "The values leave out spin–orbit coupling.", "The remaining notes are on the crystal's structure and ground state.", "The gap in r²SCAN is typically 20 to 30% too narrow, by our tests.", "With spin–orbit coupling a gap in r²SCAN is usually too narrow, so it needn't be nearer the real one than the gap without."], "caution": "Some of these results are doubtful; see the notes after them.", "structure": {"cell": {"a": 4.061, "c": 24.788}, "sites": [["La", "4e", 0, 0, 0.3361], ["Hf", "4e", 0, 0, 0.0779], ["O", "2a", 0, 0, 0], ["O", "8g", 0, 0.5, 0.0983], ["Se", "4e", 0, 0, 0.2037]], "relaxed_in": "r²SCAN", "starting_structure": "a calculated one from the Open Quantum Materials Database"}, "values": {"conductivity_W_per_m_K": 7.9, "conductivity_by_axis_W_per_m_K": {"a": 10, "b": 10, "c": 3.4}, "isotopically_pure_conductivity_W_per_m_K": 8.0, "conductivity_in_100_nm_grains_W_per_m_K": 5.0, "conductivity_by_axis_within_one_100_nm_grain_W_per_m_K": {"a": 6.8, "b": 6.8, "c": 1.5}, "frequency_below_which_heat_is_carried_in_100_nm_grains_cm-1": {"50%": 83, "90%": 301}, "percent_of_heat_by_the_lowest_three_branches_in_100_nm_grains": 39, "lattice_thermal_diffusivity_mm2_per_s": 4.2, "isochoric_heat_capacity_MJ_per_m3_K": 1.9, "heat_carriers": {"median_free_path_nm": 43, "median_speed_km_per_s": 2.4, "median_lifetime_ps": 16, "percent_of_heat_capacity_that_carries_half_the_heat": 1.7}, "heat_carriers_along_the_best_direction": {"median_speed_km_per_s": 2.0, "median_lifetime_ps": 15, "percent_of_heat_capacity_that_carries_half_the_heat": 1.4}, "heat_carriers_along_the_worst_direction": {"median_speed_km_per_s": 1.9, "median_lifetime_ps": 48, "percent_of_heat_capacity_that_carries_half_the_heat": 0.05}, "frequency_below_which_heat_is_carried_cm-1": {"50%": 59, "90%": 197}, "percent_of_heat_by_frequency_cm-1": {"0 to 50": 38, "50 to 100": 36, "100 to 150": 11, "150 to 200": 5, "200 to 250": 1, "250 to 300": 2, "300 to 350": 3, "over 350": 4}, "percent_of_heat_by_branch": {"1": 18, "2": 22, "3": 15, "4": 10, "5": 9, "6": 3, "7 to 33": 23}, "modes_that_carry_the_most_heat": [{"branch": 3, "at": "q = (1/11, 0, 0)", "equivalent_wavevectors": 4, "frequency_cm-1": 41, "speed_km_per_s": 5.3, "lifetime_ps": 42, "percent_of_heat": 3.7}, {"branch": 1, "at": "q = (1/11, 0, 0)", "equivalent_wavevectors": 4, "frequency_cm-1": 18, "speed_km_per_s": 2.6, "lifetime_ps": 170, "percent_of_heat": 3.6}, {"branch": 3, "at": "q = (1/11, 0, 1/3)", "equivalent_wavevectors": 8, "frequency_cm-1": 45, "speed_km_per_s": 5.0, "lifetime_ps": 26, "percent_of_heat": 3.3}, {"branch": 1, "at": "q = (0, 0, 1/3)", "equivalent_wavevectors": 2, "frequency_cm-1": 10, "speed_km_per_s": 2.2, "lifetime_ps": 700, "percent_of_heat": 2.7}, {"branch": 2, "at": "q = (0, 0, 1/3)", "equivalent_wavevectors": 2, "frequency_cm-1": 10, "speed_km_per_s": 2.2, "lifetime_ps": 700, "percent_of_heat": 2.7}, {"branch": 2, "at": "q = (1/11, 0, 1/3)", "equivalent_wavevectors": 8, "frequency_cm-1": 28, "speed_km_per_s": 3.3, "lifetime_ps": 45, "percent_of_heat": 2.5}, {"branch": 2, "at": "q = (1/11, 1/11, 1/3)", "equivalent_wavevectors": 8, "frequency_cm-1": 36, "speed_km_per_s": 3.0, "lifetime_ps": 53, "percent_of_heat": 2.0}, {"branch": 2, "at": "q = (1/11, 0, 0)", "equivalent_wavevectors": 4, "frequency_cm-1": 26, "speed_km_per_s": 3.4, "lifetime_ps": 50, "percent_of_heat": 1.9}], "heat_capacity_weighted_anharmonic_linewidth_percent_of_frequency": 1.6, "cubic_forces_at_classical_thermal_displacements_percent_of_harmonic": 15, "four_phonon_percent_of_heat_carrying_phonons_scattering": 7, "tunnelling_percent_of_conductivity": 3}, "ground_state": {"method": "r²SCAN", "program": "dft", "energy_above_hull_meV_per_atom": 15, "magnetic_order": "none"}, "notes_on_the_results": {"notes": ["The conductivity would be 8% higher without four-phonon scattering, and 1% lower in the relaxation-time approximation.", "Our own correction for the longest sound waves, which phono3py's mesh samples poorly, gives 10% of the conductivity.", "The grains' walls are taken to scatter every phonon. The conductivity in grains includes 0.21 W/(m K) of tunnelling, which was calculated again with the walls' scattering added to the modes' widths. The values by axis within one grain include tunnelling.", "By the fitted force constants, the lowest optical mode at Γ is 44 cm⁻¹, moving the atoms mostly perpendicular to c, with 45% of its kinetic energy on Hf, 35% on La and 13% on Se; and the lowest mode of the waves that double the cell, at the zone-boundary point q = (0, 0, 1), is 25 cm⁻¹, moving the atoms mostly perpendicular to c, with 36% of its kinetic energy on Hf, 35% on La and 21% on Se. Under 40 cm⁻¹ the fit can be off by tens of cm⁻¹, and can hide a weak instability. A mode can be low because its atoms are heavy, so these shares needn't show which atom is held most loosely.", "A separate calculation of its harmonic spectrum, by frozen waves, found no imaginary mode at its own wavevectors."]}, "run_times": {"this_property": ["Drawing of randomly displaced supercells: 1 s on 4 vCPUs (AMD EPYC).", "r²SCAN single point, 82 runs: from 14 s (33 atoms, 3 k-points) to 46 s (55 atoms, 4 k-points) on 4 vCPUs (AMD EPYC), summing to 42 min.", "r²SCAN single point, 2 runs (55 atoms, 2×2×2 k-mesh): 19 to 21 s each on 16 vCPUs (AMD EPYC).", "r²SCAN DFPT permittivity and Born charges with their ground state (11 atoms, 100 k-points, further k-points of its own for the field's response): 22 s on 16 vCPUs (AMD EPYC).", "phono3py and FourPhonon, phonon Boltzmann transport with three-phonon scattering and randomly sampled four-phonon processes, after a fit of force constants to given forces (11 atoms, 726 three-phonon q-points): 2.9 min on 16 vCPUs (Intel Xeon).", "Together these used 3.8 vCPU-hours."]}}